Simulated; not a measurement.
{"series": "Decomposition of MoO(L)2 in the gas", "what_changes": "the ligand L", "about": "These values are gathered from the members' own records, and the series may have further members that aren't given here. A pair of members is compared in the methods that have both. The methods disagree on it if two put it in opposite orders, each by more than any stated margin, and it's otherwise too close to tell if one is within that margin. Signs are counted likewise. A percentage is null where the mean size is within the margin. Agreement between methods doesn't show that they're right.", "quantities": [{"quantity": "log10 of the forward rate per second of the first step of decomposition, or of a ceiling on it, at 300 °C", "methods_and_checks": ["Single points in Gaussian bases in the DFT code, on PBE0-D3(BJ) structures, for the single steps that a search with the learned potential OrbMol-v2 found likeliest. Saddles have transition-state theory's rates, and bonds that break without one a ceiling, from rejoining at every collision. The rates are for 10 Pa of the vapour in 100 Pa of N2, and are forward ones alone, so less is lost where the products rejoin. Surfaces, chains and routes of several steps aren't counted, and can be far faster. Against 5 measured rates of silanes' and aluminium alkyls' eliminations at high pressure, the rates were off by a mean factor of 18.1 in ωB97M-V, 19.8 in PBE0-D3(BJ) and 86.0 in r²SCAN-D4. As free-energy barriers, in ωB97M-V, 8 differences between them of over 0.2 eV (0.68 on average) were 29% off, and 100% had the right sign. So ωB97M-V missed our pass mark (tenfold, with differences under 50% off and 85% right in sign). No transition metal's rate was checked, nor the slowing at low pressure."], "members": [{"member": "MoOBr2", "note": "In ωB97M-V at 300 °C the fastest is MoOBr2 → MoOBr + Br, which has only a ceiling. It's for single molecules, with no oligomer counted.", "ωB97M-V": -19.4, "PBE0-D3(BJ)": -20.1, "r²SCAN-D4": -20.7, "ωB97M(2)": -20.4, "CCSD(T)": -19.7}, {"member": "MoOCl2", "note": "In ωB97M-V at 300 °C the fastest is MoOCl2 → MoOCl + Cl, which has only a ceiling. It's for single molecules, with no oligomer counted.", "ωB97M-V": -25.4, "PBE0-D3(BJ)": -25.2, "r²SCAN-D4": -25.8, "ωB97M(2)": -25.3, "CCSD(T)": -24.4}, {"member": "MoOF2", "note": "In ωB97M-V at 300 °C the fastest is MoOF2 → MoOF + F, which has only a ceiling. It's for single molecules, with no oligomer counted.", "ωB97M-V": -35.3, "PBE0-D3(BJ)": -34.2, "r²SCAN-D4": -35.6, "ωB97M(2)": -34.8, "CCSD(T)": -34.2}, {"member": "MoOI2", "note": "In ωB97M-V at 300 °C the fastest is MoOI2 → MoOI + I, which has only a ceiling. It's for single molecules, with no oligomer counted.", "ωB97M-V": -13.4, "PBE0-D3(BJ)": -14.5, "r²SCAN-D4": -14.6, "ωB97M(2)": -15.0, "CCSD(T)": -14.3}], "agreement": {"margin": 0.5, "all methods": {"on_each_member's_sign": {"agree": 4, "disagree": 0}, "on_each_pair's_order": {"agree": 6, "disagree": 0}}, "PBE0-D3(BJ) against ωB97M-V": {"on_each_member's_sign": {"agree": 4, "disagree": 0}, "on_each_pair's_order": {"agree": 6, "disagree": 0}, "mean_difference": -0.125, "mean_absolute_difference_as_percent_of_the_mean_size": 3.3, "mean_absolute_difference_in_changes_between_members_as_percent_of_their_mean_size": 10.5}, "r²SCAN-D4 against ωB97M-V": {"on_each_member's_sign": {"agree": 4, "disagree": 0}, "on_each_pair's_order": {"agree": 6, "disagree": 0}, "mean_difference": -0.8, "mean_absolute_difference_as_percent_of_the_mean_size": 3.4, "mean_absolute_difference_in_changes_between_members_as_percent_of_their_mean_size": 5.3}, "ωB97M(2) against ωB97M-V": {"on_each_member's_sign": {"agree": 4, "disagree": 0}, "on_each_pair's_order": {"agree": 6, "disagree": 0}, "mean_difference": -0.5, "mean_absolute_difference_as_percent_of_the_mean_size": 3.4, "mean_absolute_difference_in_changes_between_members_as_percent_of_their_mean_size": 10.3}, "CCSD(T) against ωB97M-V": {"on_each_member's_sign": {"agree": 4, "disagree": 0}, "on_each_pair's_order": {"agree": 6, "disagree": 0}, "mean_difference": 0.225, "mean_absolute_difference_as_percent_of_the_mean_size": 3.5, "mean_absolute_difference_in_changes_between_members_as_percent_of_their_mean_size": 10.2}}}]}